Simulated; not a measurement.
{"formula": "Y3VB7", "space_group": "Cmcm", "property": "orbital make-up of the electronic states", "method": {"name": "r²SCAN, with Löwdin's projections of the states", "program": "our DFT code", "known_error": "In our tests on 61 crystals, our DFT code and VASP agreed within 0.05 eV on a centre and 1 point on a share nine times in ten, but another choice of orbitals often changes a share by 10 to 60% of itself, and typically moves a centre by 0.1 eV, or by 0.3 for an early metal's d and 0.7 for a metal's p."}, "notes": ["Our DFT code projects the states on free atoms' orbitals, made orthogonal by Löwdin's method, and our own script averages over energy, so counts and shares are approximate.", "A shell's centre is the mean energy of the middle 80% of its filled states, over all its element's atoms, and its marks are the means around their 10% and 90% points. Its count includes its share of the bonds, so a formally empty shell has one too.", "Energies are from the Fermi level, and states are counted down to −17 eV. A shell may have gaps between its marks, so its centre is a mean and needn't be a level. Weight in a distant band can pull a mark far out, and the centre too.", "Densities of states are of both spins, and are converged to about 5%, except beside narrow peaks and in dips. Those at the Fermi level are averaged over about 0.1 eV, so beside a steep edge they take in its tail.", "The rest of the states lies in shells that aren't named, such as most elements' outer s, or in no orbital, as between the atoms. Most metals' empty p shells aren't projected on, so their neighbours' counts and shares take in part of that weight.", "The d shell of Y is wide enough to take in part of the neighbours' states, so its weight in the filled states and at the Fermi level can be too high."], "caution": "The crystal's structure or ground state is in some doubt; see the notes after the results.", "structure": {"cell": {"a": 3.44, "b": 15.934, "c": 9.426}, "sites": [["Y", "4c", 0, 0.2423, 0.25], ["Y", "8f", 0, 0.1058, 0.5596], ["V", "4c", 0, 0.053, 0.25], ["B", "4c", 0, 0.4591, 0.25], ["B", "8f", 0, 0.2733, 0.5323], ["B", "8f", 0, 0.3682, 0.6496], ["B", "8f", 0, 0.479, 0.5954]], "relaxed_in": "r²SCAN", "starting_structure": "a calculated one from the Alexandria database"}, "values": {"filled_shells": {"Y 4d": {"electrons_per_atom": 2.0, "centre_eV": -2.8, "lower_mark_eV": -8.2, "upper_mark_eV": -0.4}, "V 3d": {"electrons_per_atom": 3.7, "centre_eV": -1.97, "lower_mark_eV": -6.1, "upper_mark_eV": -0.4}, "B 2p": {"electrons_per_atom": 2.5, "centre_eV": -3.39, "lower_mark_eV": -7.8, "upper_mark_eV": -1.1}}, "states_at_the_fermi_level_per_eV_per_atom": 0.27, "mean_states_per_eV_per_atom_in_ranges_from_the_fermi_level": {"−1.5 to 0 eV": 0.42, "−0.3 to 0 eV": 0.34, "0 to 0.3 eV": 0.24, "0 to 1.5 eV": 0.26}, "shares_at_the_fermi_level_percent": {"Y 4d": 43, "B 2p": 26, "V 3d": 26, "the rest": 5}, "states_at_the_fermi_level_per_eV_per_atom_of_its_element": {"Y 4d": 0.43, "V 3d": 0.77, "B 2p": 0.11}}, "ground_state": {"method": "r²SCAN", "program": "our DFT code", "energy_above_hull_meV_per_atom": 5, "magnetic_order": "ferromagnetic", "kind_of_order_is_decided_in_this_method": false}, "notes_on_the_results": {"notes": ["Within 1.5 eV of the Fermi level the density of states, per eV and atom and averaged over about 0.1 eV, is highest (0.78) at the lower end of that range. Within 1.5 eV of the Fermi level it is lowest (0.12) at +0.40 eV.", "The remaining notes are on the crystal's structure and ground state.", "The magnetic order is undecided, since a rougher run with opposed spins, which are slight within the atomic spheres, ended near or below parallel spins and wasn't followed up. DFT often gives a metal weak moments that the real one lacks, so this one's may not be real."]}, "run_times": {"this_property": ["Our DFT code, r²SCAN single point with density of states (22 atoms, 484 k-points, 2,800-point k-mesh for the density of states, spin-polarised): 3.1 min on 16 vCPUs (AMD EPYC)."]}}